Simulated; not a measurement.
{"formula": "Cu4SiP8", "space_group": "I4_1/a", "property": "vacancy", "of": {"defect": "Cu vacancy", "charge": 0}, "method": {"name": "r²SCAN supercell, relaxed in a fixed cell", "program": "dft", "known_error": "In 25 pure metals the vacancy's energy was 0.3 eV from the measured one on average and up to 1.1 eV off, and five vacancies other than O's in compounds with a gap were 0.2 to 1.1 eV too low; no alloy or metallic compound was checked, and of magnetic compounds only two oxides, whose O vacancies were 0.3 and 0.9 eV too high."}, "notes": ["It is in a supercell of 78 atoms that repeats every 12.1 Å.", "In the compound the chemical potential of Cu is at most its element's, and wherever it is lower, the vacancy costs less by as much.", "This functional tends to spread holes that may really be localised, with a distortion and a deep level, and no starting structure was made to localise a single one.", "Only the neutral defect was calculated, though in a crystal with a gap a charged one may cost less.", "The remaining notes are on the crystal's structure and ground state.", "The gap in r²SCAN is typically 20 to 30% too narrow, by our tests."], "values": {"formation_energy_with_its_atom_put_in_its_element_eV": 1.02, "the_same_with_no_atom_moved_eV": 1.23, "element_as": "fcc Cu (space group Fm-3m)", "change_of_net_moment_muB": null}, "structure": {"origin_choice": 2, "cell": {"a": 12.182, "c": 5.7}, "sites": [["Cu", "16f", 0.0121, 0.0481, 0.6893], ["Si", "4a", 0, 0.25, 0.125], ["P", "16f", 0.0886, 0.1356, 0.3715], ["P", "16f", 0.1536, 0.4776, 0.1041]], "relaxed_in": "r²SCAN", "starting_structure": "a calculated one from the Materials Project"}, "ground_state": {"method": "r²SCAN", "program": "dft", "energy_above_hull_meV_per_atom": 8, "magnetic_order": "none"}, "notes_on_the_results": {"notes": ["Relaxing moves the nearest atoms: 4 P by between 0.10 Å inwards and 0.17 Å outwards; 1 Cu by 0.18 Å inwards.", "It has no moment in this cell, where both spins share an odd number of electrons equally, though a lone vacancy would have at least one unpaired. The crystal's gap in r²SCAN is 1.42 eV, and the vacancy leaves 1.0 holes in the valence band or near it.", "A learned potential (PET-OMat) gave DFT its first guess, and found no other low minimum by pushing the atoms around this vacancy. Four further starting structures for DFT had a new bond between two of the vacancy's anions. Those gave no clearly lower form."]}, "run_times": {"this_property": ["The learned potential PET-OMat, relaxations of a supercell with a vacancy (77 atoms, 1 defect position): 39 s on 16 vCPUs (AMD EPYC).", "r²SCAN relaxation in a fixed cell, 6 runs (2×2×2 k-mesh): from 35 s (78 atoms, 5 steps) to 87 s (77 atoms, 9 steps) on 16 vCPUs (AMD EPYC), summing to 5.7 min.", "r²SCAN single point, 12 runs (77 atoms): from 27 s (2×2×2 k-mesh) to 84 s (2×2×2 k-mesh, spin-polarised) on 16 vCPUs (AMD EPYC), summing to 12 min.", "r²SCAN single point, 2 runs (26 atoms): 11 s (48 k-points) and 12 s (24 k-points) on 4 vCPUs (AMD EPYC).", "Together these used 5.0 vCPU-hours.", "Its runs, timed or not, include those on the perfect crystal, but not any shared ones behind its element's energy."]}}